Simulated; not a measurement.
{"formula": "ScCuP2", "space_group": "Fmm2", "property": "plasma frequency and Fermi velocity", "method": {"name": "r²SCAN", "program": "The DFT code and BoltzTraP2 26.3.1", "known_error": "In our tests on 28 metals, its plasma frequencies missed the measured ones by 13% in the median and were mostly too high, most of all in the magnets Fe and FeSn, at 1.7 and 2.6 times the measured."}, "notes": ["BoltzTraP2 interpolated the bands from 5412 irreducible k-points. The sums over the Fermi surface are at 300 K, without spin–orbit coupling. The plasma frequency is Drude's, unscreened. All electrons are taken to have one mean free path λ, which isn't calculated. Correlations that make electrons heavier are left out."], "caution": "The crystal's structure or ground state is in some doubt; see the notes after the results.", "structure": {"cell": {"a": 5.062, "b": 18.897, "c": 5.068}, "sites": [["Sc", "8c", 0, 0.1157, 0], ["Cu", "8b", 0.25, 0.25, 0.2503], ["P", "8c", 0, 0.1668, 0.5], ["P", "8d", 0.2217, 0, 0.7241]], "relaxed_in": "r²SCAN", "starting_structure": "a calculated one from the Alexandria database"}, "values": {"plasma_frequency_eV": 3.42, "rms_fermi_velocity_1e5_m_per_s": 6.62, "resistivity_times_mean_free_path_1e-16_ohm_m2": 30.9, "lowest_plasma_frequency_eV": 1.69, "highest_plasma_frequency_eV": 5.05, "resistivity_times_mean_free_path_along_best_axis_1e-16_ohm_m2": 16.2, "resistivity_times_mean_free_path_along_worst_axis_1e-16_ohm_m2": 96.1}, "ground_state": {"method": "r²SCAN", "program": "dft", "energy_above_hull_meV_per_atom": 58, "magnetic_order": "none"}, "notes_on_the_results": {"notes": ["The plasma frequency is 5.05 eV along c, 2.58 along a and 1.69 along b, with a root mean square of 3.42. On their own k-mesh, these sums have 0.15 states per eV and atom at the Fermi level.", "The resistivity times λ is 16.2 × 10⁻¹⁶ Ω m² along c, 40.1 along a and 96.1 along b, with a harmonic mean of 30.9.", "The remaining notes are on the crystal's structure and ground state.", "Another structure of this formula, one built by analogy with a form of YCuP₂, in space group P4/nmm, lies 16 meV per atom below the crystal."]}, "run_times": {"this_property": ["r²SCAN single point with band energies (8 atoms, 448 k-points, bands at 128 k-points): 24 s on 4 vCPUs (AMD EPYC).", "r²SCAN single point with band energies, 11 runs (8 atoms, 448 k-points): from 9 s (bands at 320 k-points) to 59 s (bands at 1,804 k-points) on 16 vCPUs, summing to 5.2 min.", "BoltzTraP2, band interpolation and Boltzmann transport, 4 runs (8 atoms, 3 bands): from 4 s (128 irreducible k-points) to 31 s (2,236 irreducible k-points) on 4 vCPUs (AMD EPYC), summing to 46 s.", "BoltzTraP2, band interpolation and Boltzmann transport (8 atoms, 3 bands, 5,412 irreducible k-points): 93 s on 32 vCPUs (AMD EPYC).", "Together these used 2.3 vCPU-hours."]}}